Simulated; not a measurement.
{"formula": "PdPt4Au4", "space_group": "I4/mmm", "property": "relaxed structure and formation energy", "method": {"name": "r²SCAN", "program": "our DFT code", "known_error": "On alloys and other crystals with few anions or none in our tests, it missed measured formation enthalpies by 0.05 eV per atom and volumes by 1.5% on average. Its competing phases and elements may have used any of our builds. Put on one zero, their energies agreed within 0.13 meV per atom in nine of ten, but about one magnetic run in fifty ended in another state."}, "notes": ["A learned potential took the relaxation's first steps, and DFT finished it. No distortion of lower symmetry was looked for, except any that an order of spins or orbitals brings, so the crystal may be unstable against one.", "The values with spin–orbit coupling rest on a further run, with no atom moved. All the others leave it out. In our tests on six compounds, our DFT code and VASP differed by 0.01 eV per atom on average in the coupling's effect on the formation energy.", "The hull is built from a list of measured and predicted phases of these elements, in the same method. Most of those were relaxed by a learned potential and then loosely by DFT, which in a few left the potential's cell as it was.", "In our tests the cohesive energies of 22 transition metals missed by 0.4 eV per atom on average, and a compound carries its elements' errors in proportion.", "The states at the Fermi level are averaged over about 0.1 eV.", "The formation energy is relative to fcc Pd (ferromagnetic in r²SCAN, unlike the real metal; the moments lower that metal by about 10 meV per Pd atom), fcc Pt and fcc Au.", "Our list of phases has no other structure of this formula, so none was compared."], "structure": {"cell": {"a": 8.586, "c": 3.951}, "sites": [["Pd", "2a", 0, 0, 0], ["Pt", "8i", 0.3381, 0, 0], ["Au", "8h", 0.3341, 0.3341, 0]], "relaxed_in": "r²SCAN", "before_relaxation": {"source": "a calculated one from the Alexandria database", "space_group": "I4/mmm", "cell": {"a": 8.635, "c": 4.013}, "sites": [["Pd", "2a", 0, 0, 0], ["Pt", "8i", 0.3385, 0, 0], ["Au", "8h", 0.3339, 0.3339, 0]]}}, "values": {"formation_energy_eV_per_atom": 0.026, "energy_above_hull_meV_per_atom": 68, "cohesive_energy_eV_per_atom": 4.48, "band_gap_eV": 0.0, "states_at_fermi_level_per_eV_per_atom": 0.81, "unenhanced_sommerfeld_coefficient_mJ_per_K2_per_mol_of_atoms": 1.91, "density_g_per_cm3": 19.1, "volume_Å3_per_atom": 16.18, "magnetic_order": "none", "formation_energy_with_spin_orbit_eV_per_atom": 0.011, "band_gap_with_spin_orbit_eV": 0.0, "states_at_fermi_level_with_spin_orbit_per_eV_per_atom": 0.79, "dimensions_of_bonding": 3, "is_polar": false, "nearest_neighbours_Å": {"Pt–Pt": 2.78, "Pd–Au": 2.82}, "neighbours": {"Pd": "8 Au at 2.82 Å and 4 Pt at 2.90 Å [cuboctahedron]", "Pt": "5 Pt (1 at 2.78 and 4 at 2.79 Å), 6 Au (4 at 2.85 and 2 at 2.87 Å) and 1 Pd at 2.90 Å [cuboctahedron]", "Au": "2 Pd at 2.82 Å, 4 Au (2 at 2.84 and 2 at 2.85 Å) and 6 Pt (4 at 2.85 and 2 at 2.87 Å) [cuboctahedron]"}, "shortest_distances_of_other_pairs_Å": {"Pd–Pd": 3.95}, "lowest_mixture_of_other_formulas": [{"formula": "Pt", "share_of_atoms": 0.444}, {"formula": "PdAu5", "space_group": "Cmmm", "share_of_atoms": 0.333, "formation_energy_eV_per_atom": -0.064, "structure_is_from": "Alexandria"}, {"formula": "PdAu3", "space_group": "I4/mmm", "share_of_atoms": 0.222, "formation_energy_eV_per_atom": -0.092, "structure_is_from": "the Materials Project"}], "energy_above_that_mixture_meV_per_atom": 68}, "notes_on_the_results": {"notes": ["No lower state came from starting with parallel or opposed spins."]}, "run_times": {"relaxation_and_ground_state": ["The learned potential PET-MAD, first guess at the structure, which DFT may not use (9 atoms): 12 s on 4 vCPUs (AMD EPYC).", "Our DFT code, r²SCAN single point, 12 runs (9 atoms): from 11 s (320 k-points, light settings) to 47 s (320 k-points, spin-polarised, light settings) on 4 vCPUs (Intel Xeon), summing to 4.5 min.", "Our DFT code, r²SCAN single point, 5 runs (18 atoms, spin-polarised, light settings): from 11 s (160 k-points) to 62 s (180 k-points) on 16 vCPUs, summing to 2.1 min.", "Our DFT code, r²SCAN relaxation (9 atoms, 320 k-points, 6 steps): 11 s on 16 vCPUs (Intel Xeon).", "Our DFT code, r²SCAN single point with band energies (9 atoms, 320 k-points, bands at 150 k-points): 15 s on 16 vCPUs (Intel Xeon).", "Our DFT code, r²SCAN single point with density of states (9 atoms, 192 k-points, 1,536-point k-mesh for the density of states): 22 s on 4 vCPUs (Intel Xeon).", "Our DFT code, r²SCAN+SOC single point with density of states (9 atoms, 192 k-points, 1,536-point k-mesh for the density of states): 28 s on 16 vCPUs (Intel Xeon).", "Together these used 68 vCPU-minutes."]}}